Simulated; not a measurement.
{"reaction": "GaMe2(dmp) → GaMe2 + dmp", "what": "Loss of dmp from (3-dimethylaminopropyl)dimethylgallium as a radical, in the gas", "ligands": {"Me": "methyl", "dmp": "3-dimethylaminopropyl"}, "about": "Each species is calculated as one uncharged molecule in vacuum, in its lowest form found, whatever its form in a real solid, liquid or vapour. Molecules are chosen to fill series, and some have never been made.", "series": ["Loss of dmp from MMe2(dmp) as a radical, in the gas", "Loss of X from GaMe2X as a radical, in the gas", "Loss of dmp from Ga(dmp)Z2 as a radical, in the gas"], "method": {"program": "The DFT code, in Gaussian basis sets, with all electrons and scalar relativity (X2C).", "structures": "Shapes, conformers and spins were searched with the learned potential OrbMol-v2. The lowest few of each spin were then relaxed in PBE0-D3(BJ), which also gave the harmonic vibrations. That used x2c-TZVPPall on C and H, and the energies' basis on other atoms.", "energies": "Single points on those structures, each with a search for lower electronic states, in x2c-TZVPPall (quadruple zeta from K on) with added diffuse functions, and with no counterpoise correction. Open shells are unrestricted, and so is a singlet where that lowers it. Each species has the spin that is lowest in ωB97M-V, which is the main method. ωB97M(2) is a double hybrid.", "CCSD(T)": "On restricted Hartree–Fock orbitals, in x2c-TZVPPall, plus MP2's change on going to x2c-QZVPPall with added diffuse functions. Hf to Hg instead have cc-pwCVTZ-PP and cc-pwCVQZ-PP, with core potentials. The valence is correlated, with any shells just under it, and the rest is frozen. It isn't extrapolated to a complete basis.", "thermal_terms": "An ideal gas at 1 bar, of rigid rotors with PBE0-D3(BJ)'s unscaled harmonic vibrations. The entropy of modes under about 100 cm⁻¹ is damped by Grimme's formula. Only one conformer counts, so entropies and free energies of floppy molecules are rough. All the methods share these terms, and the spin–orbit shift.", "charges_and_bond_orders": "Intrinsic charges and spin populations come from the DFT code's own form of intrinsic atomic orbitals, and bond orders are Wiberg–Mayer indices in similar orbitals.", "spin_orbit_coupling": "Only degenerate radicals' first-order lowering is counted, from their PBE0 orbitals, or for a free atom from the DFT code's built-in PBE atom."}, "check_against_measurements": "This reaction counts as unchecked, as the check had too few cases like it. On 36 measured main-group bond enthalpies (nearly all to H, halogens or alkyls, and none of them to Ga or In), ωB97M-V is off by a mean of 10 kJ/mol (3.1%), and passes the marks that were set beforehand.", "check_of_the_search": "Of 139 random reactions that were searched again, with 2.5 times the effort and other random starts, 0 of 263 species and 2 of 32 saddles came out over 4 kJ/mol lower. The largest fall in a barrier was 41 kJ/mol (13%). The reaction enthalpies moved by a mean of 0.1 kJ/mol (0.04%). That leaves out 1 whose repeat hadn't ended.", "products_less_reactants": {"enthalpy_at_298_K_kJ_per_mol": {"ωB97M-V": 376.7, "PBE0-D3(BJ)": 360.6, "r²SCAN-D4": 349.9, "ωB97M(2)": 387.4, "CCSD(T)": 389.5}, "agreement": "The 5 values agree on its sign. They span 40 kJ/mol, or 10% of ωB97M-V's.", "its_parts_kJ_per_mol": {"ωB97M-V electronic energy": 393.0, "spin–orbit shift": 0.0, "PBE0-D3(BJ) zero-point energy": -21.5, "heating to 298 K": 5.3}, "PBE0-D3(BJ)_entropy_at_298_K_J_per_mol_K": 225, "ωB97M-V_Gibbs_energy_at_1_bar_kJ_per_mol": {"298 K": 310, "500 K": 265, "700 K": 222}, "D3(BJ)_dispersion's_part_of_PBE0's_value_kJ_per_mol": 22.1}, "the_broken_bond_in_PBE0-D3(BJ)": {"ligand": "dmp", "binds": "by 2 of its 2 possible donor atoms", "distances_Å": {"Ga–C": 2.001, "Ga–N": 2.203}, "sum_of_those_bonds'_orders": 1.19, "ligand's_intrinsic_charge_e": -0.09, "ligand's_Bader_charge_e": -0.38, "electronic_energy_to_part_the_unrelaxed_fragments_kJ_per_mol": 424, "their_relaxation_afterwards_kJ_per_mol": {"the rest": -2, "the ligand": -46}}, "ceilings_on_the_rate": {"method": "A rough ceiling, as no path was searched: the equilibrium constant, times the rate at which the two products would rejoin if every collision of hard spheres 5 Å across did so, and at most kT/h. A barrier to rejoining, a change of spin or the need to line up makes the real rate lower, perhaps by powers of ten. It's the forward rate alone, in the high-pressure limit, so a small molecule at a reactor's pressure can be far slower, and a surface far faster. The rates aren't checked against measurements, and an error of 10 kJ/mol changes one 8-fold at 300 °C. The methods share their entropies, whose error can be tenfold too, and isn't in the spread.", "200 °C": {"log10_of_the_rate_per_s": {"ωB97M-V": -20.2, "PBE0-D3(BJ)": -18.4, "r²SCAN-D4": -17.2, "ωB97M(2)": -21.4, "CCSD(T)": -21.6}, "spread_across_methods_in_powers_of_ten": 4.4, "in_ωB97M-V": {"set_by": "the products' parting", "ΔH_kJ_per_mol": 377, "log10_of_the_prefactor_of_exp(−ΔH/RT)_per_s": 21.4}}, "300 °C": {"log10_of_the_rate_per_s": {"ωB97M-V": -13.0, "PBE0-D3(BJ)": -11.5, "r²SCAN-D4": -10.6, "ωB97M(2)": -14.0, "CCSD(T)": -14.2}, "spread_across_methods_in_powers_of_ten": 3.6, "in_ωB97M-V": {"set_by": "the products' parting", "ΔH_kJ_per_mol": 376, "log10_of_the_prefactor_of_exp(−ΔH/RT)_per_s": 21.3}}, "400 °C": {"log10_of_the_rate_per_s": {"ωB97M-V": -8.0, "PBE0-D3(BJ)": -6.7, "r²SCAN-D4": -5.9, "ωB97M(2)": -8.8, "CCSD(T)": -9.0}, "spread_across_methods_in_powers_of_ten": 3.1, "in_ωB97M-V": {"set_by": "the products' parting", "ΔH_kJ_per_mol": 375, "log10_of_the_prefactor_of_exp(−ΔH/RT)_per_s": 21.1}}}, "species": [{"species": "GaMe2(dmp)", "name": "(3-dimethylaminopropyl)dimethylgallium", "formula": "C7H18GaN", "spin": "singlet", "starts_relaxed": {"by the learned potential": 24, "by DFT, until clearly higher": 1}, "in_PBE0-D3(BJ)": {"bonds_to_the_centre": [{"ligand": "Me", "count": 2, "distances_Å": {"Ga–C": 1.983}, "bond_order": 0.85, "relaxed_force_constant_N_per_m": 212, "ligand's_intrinsic_charge_e": -0.35}, {"ligand": "dmp", "count": 1, "binds": "by 2 of its 2 possible donor atoms", "distances_Å": {"Ga–C": 2.001, "Ga–N": 2.203}, "sum_of_those_bonds'_orders": 1.19, "ligand's_intrinsic_charge_e": -0.09}], "angles_degrees": {"C–Ga–C": [117, 120], "C–Ga–N": [87, 103, 104]}, "centre's_charge_e": {"intrinsic": 0.79, "Bader": 1.35}, "dipole_moment_D": 3.57, "highest_filled_level_eV": -6.44, "orbital_gap_eV": 6.1, "zero_point_energy_kJ_per_mol": 631.2, "entropy_at_298_K_J_per_mol_K": 467, "strongest_harmonic_infrared_bands_[cm⁻¹,km/mol]": [[561, 70], [3015, 104], [3032, 118], [3110, 86], [3118, 53]], "atoms_Å": "Ga 0.000 0.000 0.000; C 1.474 -0.951 -0.925; H 1.848 -1.803 -0.351; H 2.318 -0.297 -1.157; H 1.104 -1.345 -1.876; C -1.458 -1.116 0.743; H -2.194 -0.540 1.309; H -1.078 -1.912 1.389; H -1.990 -1.603 -0.079; C -0.350 1.892 -0.551; C 0.010 2.781 0.637; C 1.219 2.224 1.369; N 0.992 0.829 1.784; C 2.251 0.166 2.104; C 0.099 0.763 2.937; H -1.381 2.064 -0.866; H 0.288 2.135 -1.406; H -0.834 2.853 1.330; H 0.239 3.812 0.345; H 1.496 2.830 2.242; H 2.074 2.216 0.687; H 2.059 -0.872 2.375; H 2.904 0.179 1.233; H 2.757 0.661 2.943; H 0.542 1.274 3.802; H -0.087 -0.279 3.194; H -0.857 1.227 2.702"}}, {"species": "GaMe2", "name": "dimethylgallium", "formula": "C2H6Ga", "spin": "doublet", "⟨S²⟩_in_ωB97M-V": 0.752, "starts_relaxed": {"by the learned potential": 16, "by DFT, until clearly higher": 1}, "in_PBE0-D3(BJ)": {"bonds_to_the_centre": [{"ligand": "Me", "count": 2, "distances_Å": {"Ga–C": 1.987}, "bond_order": 0.91, "relaxed_force_constant_N_per_m": 194, "ligand's_intrinsic_charge_e": -0.29}], "angles_degrees": {"C–Ga–C": [119]}, "centre's_charge_e": {"intrinsic": 0.59, "Bader": 0.81}, "centre's_intrinsic_spin_population": 0.76, "dipole_moment_D": 0.6, "highest_filled_level_eV": -4.92, "orbital_gap_eV": 3.0, "zero_point_energy_kJ_per_mol": 183.1, "entropy_at_298_K_J_per_mol_K": 323, "strongest_harmonic_infrared_bands_[cm⁻¹,km/mol]": [[501, 15], [542, 47], [774, 46], [3034, 21], [3117, 23]], "atoms_Å": "Ga 0.000 0.000 0.000; C -1.288 1.513 0.033; H -2.284 1.221 0.361; H -0.901 2.288 0.702; H -1.352 1.936 -0.973; C 1.880 0.365 -0.533; H 2.501 -0.528 -0.547; H 2.306 1.087 0.170; H 1.880 0.819 -1.527"}}, {"species": "dmp", "name": "3-dimethylaminopropyl radical", "formula": "C5H12N", "smiles": "[CH2]CCN(C)C", "spin": "doublet", "⟨S²⟩_in_ωB97M-V": 0.753}], "run_times": ["search over shapes, conformers and spins, with the learned potential OrbMol-v2, 3 runs (9 to 27 atoms): 27 to 195 s each on 4 vCPUs (AMD EPYC).", "PBE0-D3(BJ) relaxations and vibrations, in the DFT code (27 atoms): 221 s on 16 vCPUs (AMD EPYC).", "single points in four functionals, with PBE0's charges and bond orders, in the DFT code (27 atoms): 131 s on 16 vCPUs (AMD EPYC).", "PBE0-D3(BJ) relaxations and vibrations, in the DFT code (9 atoms): 87 s on 4 vCPUs (AMD EPYC).", "single points in four functionals, with PBE0's charges and bond orders, in the DFT code (9 atoms): 61 s on 4 vCPUs (AMD EPYC).", "PBE0-D3(BJ) relaxations and vibrations, in the DFT code (18 atoms): 72 s on 8 vCPUs (AMD EPYC).", "single points in four functionals, with PBE0's charges and bond orders, in the DFT code (18 atoms): 45 s on 8 vCPUs (AMD EPYC).", "CCSD(T) in a triple-zeta basis, and MP2 in a quadruple-zeta one, in the DFT code (27 atoms): 28 s on one H200.", "CCSD(T) in a triple-zeta basis, and MP2 in a quadruple-zeta one, in the DFT code (9 atoms): 42 s on 8 vCPUs (AMD EPYC).", "CCSD(T) in a triple-zeta basis, and MP2 in a quadruple-zeta one, in the DFT code (18 atoms): 506 s on 16 vCPUs (AMD EPYC).", "PBE0-D3(BJ) single points of the two unrelaxed fragments, in the DFT code (9 atoms): 13 s on 8 vCPUs (AMD EPYC)."]}